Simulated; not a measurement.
{"formula": "Cd3SeS2", "space_group": "Fdd2", "property": "point defect", "of": {"defect": "interstitial H"}, "method": {"name": "DD-RSH-CAM supercell at one k-point, with the atoms held where r²SCAN+rVV10 left them after a search in PBEsol, and corrected for its size", "program": "VASP 6.6.1, with our DFT code for the band gap and the permittivities, and pydefect 0.10.1 for the correction", "known_error": "Hydrogen's levels were 0.13 eV from measured ones on average in eight semiconductors."}, "notes": ["Charges from +1 to −1 were calculated, in a supercell of 72 atoms whose images lie 11.9 Å apart. There, at one mean-value k-point, away from Γ, VASP relaxed twelve defect structures with PBEsol, and then, with r²SCAN+rVV10, the best at each charge that the defect held. A relaxation stops, often at its first step in the second functional, once it is predicted to gain under 4 meV more in the first or 8 meV in the second, and that gain is counted. One that runs out of steps may have up to 50 meV left. The size correction (after Kumagai and Oba) uses a static permittivity of 9.3.", "Only its likeliest places were calculated, so a lower one may have been missed. Only the nearest neighbours are listed, so longer bonds may be left out.", "The remaining notes are on the crystal's structure and ground state.", "The gap in r²SCAN+rVV10 is typically 20 to 30% too narrow, by our tests."], "caution": "Some of these results are doubtful; see the notes after them.", "structure": {"cell": {"a": 8.391, "b": 25.18, "c": 11.857}, "sites": [["Cd", "16b", 0.0003, 0.2462, 0], ["Cd", "16b", 0.007, 0.0815, 0.5045], ["Cd", "16b", 0.0073, 0.4174, 0.5066], ["Se", "16b", 0.0007, 0.3317, 0.1283], ["S", "8a", 0, 0, 0.1292], ["S", "8a", 0, 0, 0.6293], ["S", "16b", 0.0004, 0.1656, 0.1284]], "relaxed_in": "r²SCAN+rVV10", "starting_structure": "a calculated one from the Alexandria database"}, "values": {"host_band_gap_eV": 2.43, "stable_charges": [1, -1], "further_charges_may_be_stable": true, "transition_levels": [{"charges": "+1/-1", "above_valence_band_eV": 2.33, "below_conduction_band_eV": 0.1}]}, "ground_state": {"method": "r²SCAN+rVV10", "program": "our DFT code", "energy_above_hull_meV_per_atom": 5, "magnetic_order": "none"}, "notes_on_the_results": {"notes": ["VASP then ran DD-RSH-CAM on three of the defect's structures and on the perfect cell, with the atoms held. Those are the states that were stable in r²SCAN or might become so, and the hybrid hasn't tested any other charge. The valence-band top is the perfect cell's highest level, moved by r²SCAN's step from its k-point to the true top, and the gap of 2.4 eV is DD-RSH-CAM's by our DFT code. DD-RSH-CAM's share of exact exchange falls from 100% at short range to 17% at long range, which is the inverse of the crystal's electronic permittivity, and is half way between at 0.4 Å.", "As the Fermi level rises through the gap, the defect's charge goes from +1 to −1. (+1/−1) lies 2.33 eV above the valence-band top and 0.10 eV below the conduction-band bottom. It takes more than one electron at once, but there the charge 0 lies 0.07 eV higher by a hydrogen-like estimate, so near that a negative U isn't shown.", "Counting from the valence-band top, the study from r²SCAN+rVV10's energies, in HSE06's gap of 1.9 eV, has (+1/−1) at 1.77 eV. That puts (+1/−1) 0.12 eV below HSE06's conduction-band bottom.", "At a charge of +1, it has 1 S at 1.35 Å, and one Cd atom has moved 0.8 Å away from it. At a charge of −1, it has 2 Cd at 1.98 to 2.03 Å.", "The level (+1/−1) lies so near the conduction-band bottom that the charge −1 may not be stable."]}, "run_times": {"this_property": ["Our DFT code, r²SCAN DFPT permittivity and Born charges with their ground state (24 atoms, 48 k-points, 160-point k-mesh for the density and further k-points of its own for the field's response): 4.7 min on 16 vCPUs (AMD EPYC).", "Our DFT code, RPA@r²SCAN dielectric matrix at one q-point with its ground state (24 atoms, 2 k-points, 2,613 empty bands, 100 eV screening cutoff): 3.7 min on 16 vCPUs (AMD EPYC).", "Our DFT code, DD-RSH-CAM single point (24 atoms, 32 k-points): 7.3 min on 32 vCPUs (AMD EPYC).", "Our DFT code, r²SCAN single point (24 atoms, 25 k-points): 76 s on 4 vCPUs (AMD EPYC).", "Our DFT code, r²SCAN single point (24 atoms, 75 k-points): 25 s on 16 vCPUs (AMD EPYC).", "Our DFT code, r²SCAN single point with band energies (24 atoms, 25 k-points, bands at 33 k-points): 31 s on 16 vCPUs (AMD EPYC).", "Our DFT code, r²SCAN single point with band energies (24 atoms, 25 k-points, bands at 4 k-points): 43 s on 4 vCPUs (AMD EPYC).", "Our DFT code, HSE06 single point (24 atoms, 32 k-points): 5.1 min on 32 vCPUs (AMD EPYC).", "Our DFT code, r²SCAN single point with band energies (24 atoms, 32 k-points, bands at 4 k-points): 32 s on 4 vCPUs (AMD EPYC).", "Our DFT code, r²SCAN DFPT Γ-point phonons, permittivity and Born charges with their ground state (24 atoms, 48 k-points, 160-point k-mesh for the density and further k-points of its own for the field's response): 8.0 min on 16 vCPUs (AMD EPYC).", "pydefect, finite-size charge corrections, 14 runs: 2 to 3 s each on 4 vCPUs (AMD EPYC), summing to 37 s.", "Its runs, timed or not, include those on the perfect crystal, and the semilocal search for the defect's structures."]}}